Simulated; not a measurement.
{"formula": "Ca2Mg2As2O", "space_group": "I4/mmm", "property": "Seebeck coefficient against doping and temperature", "of": {"carriers": "electrons"}, "method": {"name": "Boltzmann equation at a constant relaxation time, on r²SCAN's bands with spin–orbit coupling", "program": "The DFT code and BoltzTraP2 26.3.1", "known_error": "In our only tests with gaps over 1 eV in r²SCAN, on three oxides and TiCoSb, whose gaps reach 2.2 eV, it fell short of all 14 measured coefficients, typically by a third."}, "notes": ["BoltzTraP2 interpolated the bands from 141 k-points that symmetry leaves distinct, and misses further points near the edges by about 1 meV.", "Each mass is that of one parabolic band with as many electrons and the same conductivity or Seebeck coefficient.", "The values without an axis are for grains of all orientations side by side.", "While one sign of carrier conducts, the coefficient depends on how the relaxation time changes with energy, and not on its length. The second set of values has scattering in proportion to the density of states, which in doped crystals missed measurements by more, nearly always falling short, and sometimes had the wrong sign.", "The highest power factor is sought among the dopings of 10¹⁷ to 10²¹ per cm³ that give the coefficient the carriers' own sign, and leave the Fermi level within 0.5 eV of the gap.", "Doping only moves the Fermi level in the static crystal's bands, which is crude at 10²¹ per cm³. Phonon drag and polarons are left out, and whether the crystal can be so doped or so heated isn't calculated.", "The remaining notes are on the crystal's structure and ground state.", "The gap in r²SCAN is typically 20 to 30% too narrow, by our tests."], "caution": "Some of these results are doubtful; see the notes after them.", "structure": {"cell": {"a": 4.208, "c": 14.993}, "sites": [["Ca", "4e", 0, 0, 0.1655], ["Mg", "4c", 0, 0.5, 0], ["As", "4e", 0, 0, 0.3698], ["O", "2a", 0, 0, 0]], "relaxed_in": "r²SCAN", "starting_structure": "a calculated one, made by putting other elements into a structure from the Materials Project or the Crystallography Open Database and relaxing it with the learned potential PET-OMat"}, "values": {"net_doping_per_cm3": [1e+18, 1e+19, 1e+20, 1e+21], "seebeck_coefficient_microvolt_per_K": {"300 K": [-359, -174, -52, null], "600 K": [-451, -258, -99, null], "900 K": [-507, -312, -137, null]}, "seebeck_coefficient_with_scattering_by_density_of_states_microvolt_per_K": {"300 K": [-307, -130, -24, null], "600 K": [-396, -205, -57, null], "900 K": [-449, -255, -89, null]}, "seebeck_coefficient_by_axis_microvolt_per_K": {"a": {"300 K": [-359, -174, -53, null], "600 K": [-452, -259, -100, null], "900 K": [-508, -313, -138, null]}, "c": {"300 K": [-360, -174, -44, null], "600 K": [-445, -251, -77, null], "900 K": [-489, -292, -107, null]}}, "conductivity_over_relaxation_time_1e18_per_ohm_m_s": {"300 K": [0.11, 1.1, 9.5, null], "600 K": [0.1, 1.0, 9.2, null], "900 K": [0.097, 0.96, 8.8, null]}, "conductivity_over_relaxation_time_by_axis_1e18_per_ohm_m_s": {"a": {"300 K": [0.16, 1.6, 14, null], "600 K": [0.15, 1.5, 13, null], "900 K": [0.14, 1.4, 13, null]}, "c": {"300 K": [0.018, 0.18, 1.5, null], "600 K": [0.017, 0.16, 1.3, null], "900 K": [0.015, 0.14, 1.2, null]}}, "undoped_seebeck_coefficient_microvolt_per_K": {"900 K": -375}, "undoped_seebeck_coefficient_with_scattering_by_density_of_states_microvolt_per_K": {"900 K": -744}, "undoped_seebeck_coefficient_by_axis_microvolt_per_K": {"a": {"900 K": -389}, "c": {"900 K": -149}}, "undoped_conductivity_over_relaxation_time_1e18_per_ohm_m_s": {"900 K": 0.002}, "undoped_conductivity_over_relaxation_time_by_axis_1e18_per_ohm_m_s": {"a": {"900 K": 0.0028}, "c": {"900 K": 0.00035}}, "undoped_carriers_of_each_sign_per_cm3": {"900 K": 1.5e+16}, "fermi_level_above_the_conduction_band_bottom_eV": {"300 K": [-0.04, 0.03, 0.2, null], "600 K": [-0.14, -0.01, 0.19, null], "900 K": [-0.27, -0.08, 0.16, null]}, "conductivity_mass_in_electron_masses": {"300 K": [0.25, 0.26, 0.3, null], "600 K": [0.27, 0.27, 0.3, null], "900 K": [0.29, 0.29, 0.32, null]}, "seebeck_mass_in_electron_masses": {"300 K": [0.35, 0.35, 0.38, null], "600 K": [0.36, 0.36, 0.38, null], "900 K": [0.37, 0.37, 0.39, null]}, "highest_power_factor_over_relaxation_time_1e10_W_per_m_K2_s": {"300 K": 3.4, "600 K": 9.5, "900 K": 17}, "doping_at_that_power_factor_per_cm3": {"300 K": 2e+19, "600 K": 5e+19, "900 K": 9e+19}, "seebeck_coefficient_at_that_power_factor_microvolt_per_K": {"300 K": -136, "600 K": -134, "900 K": -142}, "gap_of_these_bands_eV": 1.34}, "ground_state": {"method": "r²SCAN", "program": "dft", "energy_above_hull_meV_per_atom": 12, "magnetic_order": "none"}, "notes_on_the_results": {"notes": ["The bands have a gap of 1.34 eV, against a gap of 1.42 eV without spin–orbit coupling.", "Within 0.3 eV of their bottom, the conduction bands have minima at the zone-boundary point k = (0, 0, 1) (one valley). Here k is in the reciprocal axes of the conventional cell. Valleys with a barrier of under 15 meV between them count as one.", "The undoped values hang on the gap, and the coefficient above all on the assumption that electrons and holes have the same relaxation time. At 900 K they hold only for a perfect crystal, since a real one's defects can outnumber so few carriers. At 300 and 600 K the gap is too wide for the sums to give them.", "A null Seebeck coefficient at one doping is where the Fermi level would lie over 0.5 eV beyond the gap, which wasn't calculated."]}, "run_times": {"this_property": ["r²SCAN+SOC single point with band energies, 3 runs (7 atoms, 64 k-points): from 7 s (bands at 46 k-points) to 9 s (bands at 67 k-points) on 16 vCPUs (AMD EPYC), summing to 24 s.", "BoltzTraP2, band interpolation and Boltzmann transport (7 atoms, 7 bands, 141 irreducible k-points): 4 s on 4 vCPUs (Intel Xeon).", "BoltzTraP2, band interpolation and search for valleys (7 atoms, 7 bands, 141 irreducible k-points): 3 s on 4 vCPUs (Intel Xeon).", "Together these used 6.9 vCPU-minutes."]}}